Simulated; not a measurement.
{"formula": "Co4NiIr4", "space_group": "I4/mmm", "property": "relaxed structure and formation energy", "method": {"name": "r²SCAN", "program": "our DFT code", "known_error": "On magnetic metals in our tests, it missed measured formation enthalpies by 0.08 eV per atom and volumes by 2% on average. Its competing phases and elements may have used any of our builds. Put on one zero, their energies agreed within 0.13 meV per atom in nine of ten, but about one magnetic run in fifty ended in another state."}, "notes": ["A learned potential took the relaxation's first steps, and DFT finished it. No distortion of lower symmetry was looked for, except any that an order of spins or orbitals brings, so the crystal may be unstable against one.", "The values with spin–orbit coupling rest on a further run, with no atom moved and the spins started along c. All the others leave it out. In our tests on six compounds, our DFT code and VASP differed by 0.01 eV per atom on average in the coupling's effect on the formation energy.", "The hull is built from a list of measured and predicted phases of these elements, in the same method. Most of those were relaxed by a learned potential and then loosely by DFT, which in a few left the potential's cell as it was.", "In our tests the cohesive energies of 22 transition metals missed by 0.4 eV per atom on average, and a compound carries its elements' errors in proportion.", "The states at the Fermi level are averaged over about 0.1 eV.", "The formation energy is relative to ferromagnetic fcc Co (lower in r²SCAN than its usual form), ferromagnetic fcc Ni and fcc Ir.", "Our list of phases has no other structure of this formula, so none was compared.", "r²SCAN puts the magnetic metals Cr, Fe and Co too low in energy beside many of their compounds, so one that has been made can seem unstable, most of all where that element is among its competing phases. In our tests, the formation energies of CoSb, Co₂P, Zr₂Co, HfCo₂, FeGe, FeSi and Cr₃Si lay about 0.1 to 0.2 eV per atom above measured ones, but those of Pt's alloys with Cr or Fe (CrPt₃, FePt, FePt₃ and Fe₃Pt) lay about as far below.", "r²SCAN can give a metal moments that are too large, or that the real one lacks, and can choose the wrong order."], "structure": {"cell": {"a": 7.821, "c": 3.654}, "sites": [["Co", "8i", 0.339, 0, 0], ["Ni", "2a", 0, 0, 0], ["Ir", "8h", 0.3348, 0.3348, 0]], "relaxed_in": "r²SCAN", "before_relaxation": {"source": "a calculated one from the Alexandria database", "space_group": "I4/mmm", "cell": {"a": 7.866, "c": 3.673}, "sites": [["Co", "8i", 0.3403, 0, 0], ["Ni", "2a", 0, 0, 0], ["Ir", "8h", 0.3334, 0.3334, 0]]}}, "values": {"formation_energy_eV_per_atom": 0.044, "energy_above_hull_meV_per_atom": 54, "cohesive_energy_eV_per_atom": 5.74, "band_gap_eV": 0.0, "states_at_fermi_level_per_eV_per_atom": 0.99, "unenhanced_sommerfeld_coefficient_mJ_per_K2_per_mol_of_atoms": 2.33, "density_g_per_cm3": 15.8, "volume_Å3_per_atom": 12.41, "magnetic_order": "antiferromagnetic", "kind_of_order_is_decided_in_this_method": true, "net_moment_μB_per_formula_unit": 0.0, "formation_energy_with_spin_orbit_eV_per_atom": 0.034, "band_gap_with_spin_orbit_eV": 0.0, "states_at_fermi_level_with_spin_orbit_per_eV_per_atom": 0.98, "dimensions_of_bonding": 3, "is_polar": false, "nearest_neighbours_Å": {"Co–Co": 2.52, "Ni–Ir": 2.58}, "neighbours": {"Co": "5 Co (1 at 2.52 and 4 at 2.55 Å), 6 Ir at 2.62 Å and 1 Ni at 2.65 Å [cuboctahedron]", "Ni": "8 Ir at 2.58 Å and 4 Co at 2.65 Å [cuboctahedron]", "Ir": "2 Ni at 2.58 Å, 4 Ir (2 at 2.58 and 2 at 2.62 Å) and 6 Co at 2.62 Å [cuboctahedron]"}, "shortest_distances_of_other_pairs_Å": {"Ni–Ni": 3.65}, "lowest_mixture_of_other_formulas": [{"formula": "Co3Ni", "space_group": "P6_3/mmc", "share_of_atoms": 0.444, "formation_energy_eV_per_atom": -0.021, "structure_is_from": "the Materials Project"}, {"formula": "Ir", "share_of_atoms": 0.444}, {"formula": "Co", "share_of_atoms": 0.111}], "energy_above_that_mixture_meV_per_atom": 54}, "run_times": {"relaxation_and_ground_state": ["The learned potential PET-OMat, first guess at the structure, which DFT may not use (9 atoms): 9 s on 4 vCPUs (AMD EPYC).", "Our DFT code, r²SCAN single point, 8 runs (9 atoms): from 10 s (81 k-points, spin-polarised) to 44 s (375 k-points, spin-polarised, light settings) on 4 vCPUs (AMD EPYC), summing to 3.0 min.", "Our DFT code, r²SCAN single point, 11 runs (spin-polarised): from 8 s to 49 s (both of those: 18 atoms, 192 k-points, light settings) on 16 vCPUs (AMD EPYC), summing to 3.7 min.", "Our DFT code, r²SCAN relaxation, 3 runs (spin-polarised): from 12 s (9 atoms, 320 k-points, 6 steps) to 64 s (18 atoms, 160 k-points, 9 steps) on 16 vCPUs (AMD EPYC), summing to 1.7 min.", "Our DFT code, r²SCAN single point with band energies (18 atoms, 400 k-points, bands at 119 k-points, spin-polarised): 46 s on 16 vCPUs (AMD EPYC).", "Our DFT code, r²SCAN single point with density of states (18 atoms, 108 k-points, 864-point k-mesh for the density of states, spin-polarised): 45 s on 16 vCPUs (Intel Xeon).", "Our DFT code, r²SCAN+SOC single point with density of states (18 atoms, 108 k-points, 864-point k-mesh for the density of states): 95 s on 16 vCPUs (AMD EPYC).", "Together these used 2.5 vCPU-hours."]}}